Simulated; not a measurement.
{"material": "amorphous SiO₂/largely crystalline HfO₂ with an oxide layer of Sc, at 3.6×10¹⁴ cations/cm²", "family": "thinner and thicker dipole layers between amorphous silica and largely crystalline hafnia", "design": {"dopant": "Sc", "codopant": null, "share": 50, "cations": 4}, "added_cations_1e14_per_cm2": {"Sc": 3.63}, "method": "Learned potentials made this structure. NEP89 quenched the two films, and PET-MAD relaxed them, and then, with every mass set to 25 u, melted the middle of the stack at 5000 K, held it at 3200 K for 4.5 ps, cooled it to 1400 K in 9 ps and then to 100 K, and relaxed it. r²SCAN at 500 eV (PAW, Γ point, dipole correction) then relaxed it for up to 12 steps, towards 0.12 eV/Å. Atoms tagged 0 stayed where the potentials put them, and those tagged 2 moved as one body. The undoped stacks' and crystalline oxides' values were calculated beforehand in the DFT code, with the same PAW files. A threshold shift is the vacuum step of a blank, which is the same stack with a layer of HfO₂, less this stack's. The blank's layer has as many cations as this one. What HSE06 adds to the blank is taken from a blank with eight. No cell was tested for whether bonds still join the silica to the hafnia.", "check_against_measurements": "At this dose the method failed its check. With La, Al and Y, mean shifts from the blank were 0.165 V off, where predicting no shift gives 0.166, though the three came out in the measured order. From the stack with no layer, which wasn't the check's zero, they were 0.05 V off. The measured values were interpolated or scaled from other doses, and the other elements and quantities are unchecked at this one. Measured with Sc alone, in other stacks: −0.05 V for a whole film of its oxide, with fixed charge taken out (Adachi et al., ECS Transactions 11(4), 157, 2007).", "limits": "There is no silicon channel, gate metal or fixed charge, and the layer was put at the interface by hand. The potentials have no explicit long-range electrostatics. PET-MAD's energies favour large dipoles more than r²SCAN's do, so it probably exaggerates differences between layers. The slab's free faces can set its gap. The melt's height is fixed by an assumed volume for each oxide, which the added thickness mostly repeats.", "note": "This is one small glass. Its step scatters from glass to glass by 0.6 to 1.2 V, depending on the layer, so only the mean of many is a prediction. A state's shares are as the DFT code divides it among the atoms, and another division would give other shares.", "zero_of_the_shifts": "The blank only adds HfO₂ to HfO₂, which should shift nothing, yet its vacuum step lies 0.21 ± 0.05 V from that of the stack with no layer, for an unknown cause. So the zero of these shifts is unsure by about that much, and those from the blank were mostly more negative than the measured ones. This layer's mean shift is negative from the blank and positive from the stack with no layer, so the calculation doesn't show which way it moves a threshold.", "threshold_shift_of_all_cells_V": {"mean": -0.007, "standard_error": 0.067, "cells": 128, "mean_from_the_stack_with_no_layer": 0.206}, "r2SCAN": {"vacuum_step_hafnia_less_silica_eV": -1.145, "slab_gap_eV": 4.451, "highest_filled_state_shares": {"O": 0.93, "Si": 0.02, "Hf": 0.02, "Sc": 0.03}, "lowest_empty_state_shares": {"O": 0.39, "Si": 0.0, "Hf": 0.59, "Sc": 0.01}, "threshold_shift_V": -0.451, "largest_force_left_eV_per_angstrom": 0.063, "dopants": {"Sc": {"effective_coordination_number": 5.06, "oxygen_bond_angstrom": 2.087, "share_of_its_oxygens_on_Si": 0.27, "share_of_its_oxygens_on_Hf": 0.82}}, "Si_O_Si_bridges": 46, "oxygens_on_one_Si": 5, "O_O_bonds": 0}, "structure_from_the_learned_potentials": {"cell_angstrom": [10.5, 10.5, 28.0], "elements": "O O Si O O O O O O Si Si O Si Si Si O O O Si O O O Si O O O Si Si O O Si O O O Si O Si O O Si O O O O O Si O Si O Si Si O O Si Si Si O O O O O Si O O O O Si Si O O O O Hf O O Hf Hf O O Hf O O O Hf O O O O O O O O O Hf O O O Hf Hf O O Hf O Hf O O Hf O Hf O Hf O O O Hf O Hf Hf O O O O O Hf Hf O Hf Hf Hf Hf O O O O O O Hf O O O O Hf O O O O O Sc O Sc Sc O Sc O", "tags": "0111101110000010111110111110000101101110001000100110001101101110110101012112212111112221121122221122211112222121211112222211211211111122112222221111111111", "positions_angstrom": [[4.499, 5.243, 8.251], [1.851, 2.534, 10.029], [3.001, 4.552, 12.013], [6.501, 5.656, 12.592], [2.072, 4.885, 15.068], [5.368, 9.921, 8.081], [8.271, 1.882, 16.563], [9.728, 9.17, 12.283], [0.199, 6.682, 10.002], [0.792, 3.009, 8.902], [7.914, 2.068, 6.627], [8.447, 5.785, 8.761], [2.76, 0.124, 5.887], [0.438, 2.083, 6.117], [9.081, 6.587, 10.028], [2.792, 8.955, 5.474], [10.052, 6.256, 13.477], [8.722, 8.204, 10.032], [1.585, 6.72, 10.795], [8.664, 5.782, 11.338], [3.371, 9.6, 9.838], [0.823, 3.657, 5.732], [5.299, 6.599, 12.198], [5.705, 0.224, 12.357], [0.078, 1.918, 11.92], [7.882, 2.08, 11.673], [2.09, 9.572, 10.823], [3.788, 9.513, 8.275], [1.086, 4.467, 8.183], [6.609, 2.054, 5.622], [2.963, 7.455, 6.304], [5.079, 6.698, 10.588], [4.731, 3.863, 5.997], [5.985, 1.232, 10.048], [4.086, 5.72, 9.713], [4.02, 1.155, 5.468], [1.676, 1.976, 11.569], [0.65, 9.556, 10.063], [5.317, 8.09, 12.889], [8.201, 5.135, 7.304], [9.337, 1.757, 5.874], [6.716, 5.608, 6.735], [9.02, 0.353, 10.308], [8.079, 3.522, 7.331], [2.84, 0.066, 7.506], [6.01, 0.874, 8.497], [3.877, 4.414, 10.661], [5.057, 2.26, 6.155], [9.622, 5.495, 6.533], [9.298, 1.857, 10.881], [6.264, 1.6, 11.6], [3.342, 8.028, 7.782], [1.396, 0.926, 5.427], [5.08, 5.308, 6.722], [8.813, 8.767, 13.575], [8.464, 5.895, 12.971], [7.493, 1.018, 7.818], [2.028, 8.104, 11.572], [2.514, 3.068, 12.484], [1.676, 6.366, 6.321], [2.673, 6.467, 9.64], [5.953, 9.517, 13.413], [9.812, 2.884, 9.691], [4.261, 6.503, 5.924], [3.949, 5.711, 12.905], [9.482, 8.827, 15.014], [0.707, 5.04, 6.671], [9.636, 9.408, 10.664], [0.707, 1.94, 7.699], [2.22, 0.441, 11.722], [5.08, 1.998, 7.768], [5.554, 2.807, 12.339], [9.089, 4.696, 21.034], [5.831, 2.143, 18.197], [0.087, 4.987, 16.749], [3.837, 2.11, 22.14], [7.337, 2.111, 22.142], [5.668, 10.177, 18.853], [5.586, 6.059, 22.515], [0.571, 6.29, 15.085], [2.112, 0.208, 18.945], [5.596, 7.502, 18.674], [9.085, 7.413, 18.634], [9.118, 8.773, 17.071], [0.333, 8.833, 20.758], [9.09, 3.254, 22.564], [3.837, 8.832, 20.755], [2.15, 7.538, 15.011], [7.37, 4.556, 17.103], [3.841, 6.111, 20.556], [5.358, 4.96, 15.138], [7.596, 9.901, 13.617], [7.331, 8.831, 20.757], [9.082, 9.945, 21.041], [7.335, 6.112, 20.556], [9.083, 0.811, 22.514], [1.957, 4.896, 18.848], [0.325, 6.282, 18.456], [5.585, 9.949, 21.044], [7.342, 3.582, 20.748], [2.086, 3.252, 22.558], [0.265, 0.873, 18.429], [0.562, 2.472, 17.268], [3.707, 6.075, 15.135], [9.153, 4.93, 18.921], [0.338, 6.113, 20.555], [5.59, 4.699, 21.033], [5.586, 0.814, 22.521], [0.334, 7.356, 22.144], [9.073, 10.117, 18.833], [3.836, 7.357, 22.144], [4.216, 7.456, 16.542], [9.081, 8.5, 22.569], [5.516, 4.947, 18.832], [9.172, 3.521, 17.363], [7.34, 10.115, 16.872], [7.32, 6.227, 18.375], [0.336, 2.109, 22.138], [2.085, 6.057, 22.511], [3.84, 3.581, 20.746], [2.085, 0.81, 22.511], [0.333, 0.862, 20.555], [7.328, 7.583, 16.813], [7.469, 1.017, 18.438], [7.332, 7.356, 22.145], [2.149, 7.498, 18.407], [5.425, 3.713, 16.898], [2.085, 9.944, 21.039], [5.63, 8.866, 17.095], [3.897, 6.394, 18.48], [0.225, 7.456, 16.748], [3.528, 2.528, 17.246], [3.802, 9.957, 17.06], [8.268, 4.538, 13.857], [3.843, 0.862, 20.557], [2.085, 8.5, 22.567], [3.979, 0.931, 18.383], [6.024, 2.476, 15.309], [7.333, 0.862, 20.558], [0.338, 3.582, 20.744], [5.582, 8.503, 22.573], [2.089, 4.696, 21.033], [9.086, 6.059, 22.513], [5.588, 3.256, 22.559], [0.406, 9.967, 17.015], [9.061, 2.227, 18.912], [1.665, 5.447, 11.81], [2.01, 3.852, 17.012], [3.732, 5.05, 16.965], [2.082, 8.74, 16.78], [7.1, 0.859, 15.265], [5.551, 9.774, 14.961], [6.4, 3.928, 13.757], [7.941, 7.441, 13.324]]}, "structure_after_r2SCAN": {"cell_angstrom": [10.5, 10.5, 28.0], "elements": "O O Si O O O O O O Si Si O Si Si Si O O O Si O O O Si O O O Si Si O O Si O O O Si O Si O O Si O O O O O Si O Si O Si Si O O Si Si Si O O O O O Si O O O O Si Si O O O O Hf O O Hf Hf O O Hf O O O Hf O O O O O O O O O Hf O O O Hf Hf O O Hf O Hf O O Hf O Hf O Hf O O O Hf O Hf Hf O O O O O Hf Hf O Hf Hf Hf Hf O O O O O O Hf O O O O Hf O O O O O Sc O Sc Sc O Sc O", "tags": "0111101110000010111110111110000101101110001000100110001101101110110101012112212111112221121122221122211112222121211112222211211211111122112222221111111111", "positions_angstrom": [[4.499, 5.243, 8.251], [1.851, 2.508, 10.017], [3.141, 4.464, 12.004], [6.764, 5.606, 12.644], [2.47, 4.612, 14.874], [5.368, 9.921, 8.081], [8.775, 1.612, 16.435], [9.936, 9.071, 12.154], [0.328, 6.616, 9.996], [0.792, 3.009, 8.902], [7.914, 2.068, 6.627], [8.447, 5.785, 8.761], [2.76, 0.124, 5.887], [0.438, 2.083, 6.117], [9.198, 6.588, 9.97], [2.792, 8.955, 5.474], [10.292, 6.351, 13.381], [8.858, 8.203, 9.902], [1.684, 6.701, 10.855], [8.793, 5.854, 11.317], [3.439, 9.589, 9.85], [0.823, 3.657, 5.732], [5.548, 6.469, 12.132], [5.61, 0.226, 12.37], [0.108, 1.904, 11.938], [7.905, 2.034, 11.729], [2.14, 9.556, 10.804], [3.788, 9.513, 8.275], [1.086, 4.467, 8.183], [6.609, 2.054, 5.622], [2.963, 7.455, 6.304], [5.337, 6.488, 10.528], [4.731, 3.863, 5.997], [6.034, 1.194, 10.052], [4.179, 5.658, 9.733], [4.02, 1.155, 5.468], [1.704, 1.95, 11.556], [0.756, 9.558, 9.942], [5.501, 8.009, 12.702], [8.201, 5.135, 7.304], [9.337, 1.757, 5.874], [6.716, 5.608, 6.735], [9.093, 0.344, 10.305], [8.079, 3.522, 7.331], [2.84, 0.066, 7.506], [6.01, 0.874, 8.497], [3.896, 4.312, 10.592], [5.057, 2.26, 6.155], [9.622, 5.495, 6.533], [9.326, 1.845, 10.901], [6.251, 1.56, 11.606], [3.342, 8.028, 7.782], [1.396, 0.926, 5.427], [5.08, 5.308, 6.722], [8.951, 8.808, 13.417], [8.688, 5.911, 12.957], [7.493, 1.018, 7.818], [2.054, 8.121, 11.594], [2.579, 3.005, 12.463], [1.676, 6.366, 6.321], [2.833, 6.513, 9.751], [6.101, 9.446, 13.24], [9.818, 2.884, 9.711], [4.261, 6.503, 5.924], [4.204, 5.578, 12.811], [9.406, 9.323, 14.871], [0.707, 5.04, 6.671], [9.754, 9.398, 10.557], [0.707, 1.94, 7.699], [2.232, 0.416, 11.709], [5.08, 1.998, 7.768], [5.59, 2.838, 12.263], [9.468, 4.511, 20.842], [6.207, 1.937, 18.033], [0.499, 4.772, 16.578], [4.217, 1.924, 21.948], [7.717, 1.925, 21.95], [6.003, 9.976, 18.688], [5.966, 5.873, 22.323], [0.929, 6.003, 14.866], [2.488, 0.008, 18.763], [5.96, 7.289, 18.498], [9.473, 7.244, 18.452], [9.44, 8.642, 16.9], [0.713, 8.648, 20.566], [9.469, 3.069, 22.372], [4.216, 8.647, 20.563], [2.5, 7.255, 14.836], [7.77, 4.333, 16.93], [4.221, 5.925, 20.364], [5.719, 4.67, 14.973], [7.716, 9.868, 13.1], [7.711, 8.646, 20.565], [9.461, 9.76, 20.85], [7.715, 5.927, 20.364], [9.462, 0.625, 22.322], [2.351, 4.716, 18.665], [0.674, 6.117, 18.231], [5.964, 9.763, 20.852], [7.721, 3.397, 20.556], [2.466, 3.066, 22.366], [0.647, 0.66, 18.244], [0.971, 2.273, 17.139], [4.084, 5.824, 14.997], [9.538, 4.753, 18.731], [0.717, 5.928, 20.363], [5.969, 4.513, 20.841], [5.965, 0.628, 22.329], [0.713, 7.17, 21.952], [9.451, 9.927, 18.646], [4.215, 7.171, 21.952], [4.583, 7.241, 16.363], [9.461, 8.315, 22.377], [5.9, 4.744, 18.633], [9.581, 3.306, 17.217], [7.653, 9.934, 16.783], [7.698, 6.026, 18.185], [0.715, 1.924, 21.946], [2.464, 5.871, 22.319], [4.219, 3.395, 20.554], [2.465, 0.624, 22.319], [0.713, 0.676, 20.363], [7.7, 7.39, 16.644], [7.846, 0.849, 18.282], [7.711, 7.171, 21.954], [2.464, 7.269, 18.109], [5.831, 3.466, 16.707], [2.464, 9.758, 20.847], [5.983, 8.668, 16.935], [4.263, 6.173, 18.294], [0.415, 7.257, 16.377], [3.934, 2.299, 17.024], [4.146, 9.743, 16.865], [8.65, 4.497, 13.762], [4.222, 0.676, 20.365], [2.464, 8.314, 22.375], [4.346, 0.715, 18.192], [6.59, 2.224, 15.123], [7.712, 0.677, 20.366], [0.717, 3.396, 20.552], [5.962, 8.318, 22.381], [2.468, 4.51, 20.841], [9.465, 5.873, 22.321], [5.967, 3.071, 22.367], [0.798, 9.726, 16.849], [9.441, 2.054, 18.782], [1.836, 5.437, 11.887], [2.414, 3.634, 16.83], [4.128, 4.82, 16.804], [2.457, 8.522, 16.517], [7.682, 0.549, 15.091], [5.988, 9.537, 14.849], [6.817, 3.708, 13.613], [8.154, 7.417, 13.443]]}, "run_times": ["melt and quench of 2 cells with the learned potential PET-MAD, 64 runs (154 atoms): 1,883 to 4,346 s each on 4 vCPUs (AMD EPYC, Intel Xeon).", "r²SCAN relaxation, 128 runs (154 atoms): 101 to 874 s each on 16 vCPUs (AMD EPYC, Intel Xeon).", "HSE06 single point, 4 runs (154 atoms): 328 to 434 s each on 16 vCPUs (AMD EPYC)."]}